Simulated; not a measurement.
{"formula": "RbNiRhCl6", "space_group": "P312", "property": "electric field gradients and quadrupole couplings", "method": {"name": "r²SCAN+U+rVV10 (U = 2.4 eV on Ni)", "program": "our DFT code", "known_error": "In our tests on 74 crystals, none a known magnet or with a U, 83 quadrupole couplings lay typically 10% from the measured ones, but small ones can be far off, and in four salts with nearly degenerate d orbitals Fe's Mössbauer splittings were mostly 1.6 to 3 times too large."}, "notes": ["The gradients are for atoms at rest. Vzz is the tensor's principal value of largest size. A coupling is the size of eQVzz/h, for the isotope's tabulated quadrupole moment Q (Stone, IAEA, INDC(NDS)-0833, 2021).", "The gradient at Ni is less sure than the known error says. In our repeats of gradients over 0.3 × 10²¹ V/m² that passed our other checks, our DFT code's and VASP's sizes differed by over a quarter at 17 of 48 sites of Ni and 12 of 44 of Ir, against 4% of all others.", "The gradients are those of the magnetic state, whose order, uneven filling of the orbitals or slight distortion can give a site a gradient or an asymmetry that the structure's symmetry forbids. Where it makes a site's atoms differ, the largest is given. An NQR line leaves out the hyperfine field of that order, which would split it.", "The remaining notes are on the crystal's structure and ground state.", "In our tests on five chlorides and bromides, the gap in r²SCAN with a U was up to 1.5 eV too narrow.", "r²SCAN+U+rVV10 can choose the wrong magnetic order, or give one to a crystal that really has none."], "caution": "Some of these results are doubtful; see the notes after them.", "structure": {"cell": {"a": 6.118, "c": 7.387}, "sites": [["Rb", "1a", 0, 0, 0], ["Ni", "1d", "1/3", "2/3", 0.5], ["Rh", "1f", "2/3", "1/3", 0.5], ["Cl", "6l", 0.3639, 0.0073, 0.3192]], "relaxed_in": "r²SCAN+U+rVV10 (U = 2.4 eV on Ni)", "starting_structure": "a calculated one from the Alexandria database"}, "values": {"sites": {"Rb": {"Vzz_1e21_V_per_m2": -4.84, "asymmetry": 0.0, "isotope": "87Rb", "quadrupole_coupling_size_MHz": 15.6, "highest_NQR_line_MHz": 7.81}, "Ni": {"Vzz_1e21_V_per_m2": 0.55, "asymmetry": 0.0, "isotope": "61Ni", "quadrupole_coupling_size_MHz": 2.15, "highest_NQR_line_MHz": 1.07}, "Rh": {"Vzz_1e21_V_per_m2": 0.87, "asymmetry": 0.0}, "Cl": {"Vzz_1e21_V_per_m2": 15.9, "asymmetry": 0.89, "Vzz_axis": "towards a neighbouring Rh", "isotope": "35Cl", "quadrupole_coupling_size_MHz": 31.5, "highest_NQR_line_MHz": 17.7}}}, "ground_state": {"method": "r²SCAN+U+rVV10", "program": "our DFT code", "energy_above_hull_meV_per_atom": 37, "magnetic_order": "ferromagnetic", "kind_of_order_is_decided_in_this_method": false}, "notes_on_the_results": {"notes": ["By Löwdin's projections, Cl's p orbital along the axis of Vzz holds 1.64 electrons, and the two across it 1.92 each on average. These counts move charge from anions to cations, so they compare only between sites with like neighbours, and to about 0.03 electron. In our tests such counts followed large changes of a gradient, but not always those of about 10%.", "Where the asymmetry is near 1, Vzz's sign and axis say little.", "The remaining notes are on the crystal's structure and ground state.", "The magnetic order is undecided, since the lowest states are too close to rank with confidence."]}, "run_times": {"this_property": ["Our DFT code, r²SCAN+U+rVV10 single point with electric field gradients (9 atoms, 192 k-points, spin-polarised): 64 s on 4 vCPUs (Intel Xeon).", "Our DFT code, r²SCAN+U+rVV10 single point (9 atoms, 192 k-points, spin-polarised): 69 s on 4 vCPUs (Intel Xeon).", "Together these used 8.9 vCPU-minutes."]}}